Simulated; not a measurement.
{"formula": "K2Cu2Cl7", "space_group": "P-1", "property": "refractive index and optical absorption", "method": {"name": "r²SCAN+rVV10 by independent particles, moved to HSE06's gap, without excitons, local fields, phonons or spin–orbit coupling", "program": "dft", "known_error": "We have no test on magnets, and in our tests on 54 other crystals with direct gaps over 1.2 eV, it missed the refractive index measured below the gap by 3% on average."}, "notes": ["In a magnet one shift for all transitions is crude, and those within an ion's own shell, which colour many such crystals, are missing.", "HSE06 can hold up moments and open a false gap in a compound of more than divalent copper that is really a metal.", "The onsets share the error of HSE06's gap. We have no test on such magnets, and in our tests on 44 magnetic insulators of 3d metals HSE06 missed the measured gap by 0.7 eV on average.", "The remaining notes are on the crystal's structure and ground state.", "r²SCAN+rVV10 can choose the wrong magnetic order, or give one to a crystal that really has none."], "caution": "The crystal's structure or ground state is in some doubt; see the notes after the results.", "structure": {"cell": {"a": 4.074, "b": 8.132, "c": 8.517, "alpha": 111.87, "beta": 89, "gamma": 91.14}, "sites": [["K", "2i", 0.1933, 0.3142, 0.6963], ["Cu", "2i", 0.3314, 0.1828, 0.211], ["Cl", "1a", 0, 0, 0], ["Cl", "2i", 0.3274, 0.3816, 0.0945], ["Cl", "2i", 0.3105, 0.9855, 0.3275], ["Cl", "2i", 0.2611, 0.6719, 0.6122]], "relaxed_in": "r²SCAN+rVV10", "starting_structure": "a calculated one from the Alexandria database"}, "values": {"refractive_index_at_long_wavelengths": 2.99, "electronic_permittivity": 8.95, "refractive_index_at_589_nm": 1.37, "refractive_index_at_589_nm_by_polarisation": {"at 51° from a": 1.03, "at 34° from c": 1.77, "at 43° from a": 1.66}, "birefringence_at_long_wavelengths": 2.136, "birefringence_at_589_nm": 0.743, "abbe_number": null, "onset_of_direct_absorption_at_1_per_μm_eV": 0.84, "onset_above_band_gap_eV": 0.01, "onset_of_direct_absorption_at_10_per_μm_eV": 0.86, "direct_absorption_at_589_nm_per_μm": 21, "efficiency_of_an_ideal_solar_cell_0.5_μm_thick_by_direct_absorption_percent": 26.2}, "ground_state": {"method": "r²SCAN+rVV10", "program": "dft", "energy_above_hull_meV_per_atom": 60, "magnetic_order": "antiferromagnetic"}, "notes_on_the_results": {"notes": ["Every transition is moved up by 0.36 eV, which makes the least direct gap 0.84 eV, as in HSE06. That is also its band gap, to within 0.02 eV.", "The transition across r²SCAN+rVV10's least direct gap is weak: its Kane energy 2|p|²/m is 0.07 eV, as a mean over polarisations. The first transition at that point whose mean Kane energy is 1 eV or more lies 2.88 eV higher. But absorption is strong just above that gap, so the transition across the least direct gap doesn't describe the edge.", "The polarisations' onsets lie close together: their spread, from where one reaches 1 per μm to where all do, is 0.03 eV.", "Up to 8 eV, the mean ε₂, smoothed by 0.1 eV, has peaks of 15 at 1.0 eV, 4.5 at 1.8 eV and 3.0 at 4.0 eV.", "Light of 589 nm lies above the direct gap, so the index there is the real part of a complex one, which we haven't tested and which can change fast with the wavelength. The mean index doesn't rise from 656 nm to 486, where it is 1.65 and 1.26, so it has no Abbe number.", "Sunlight (AM1.5G) offers 53.0 mA/cm² above the band gap of 0.83 eV, of which a film 500 nm thick on a mirror, with no reflection at its front, absorbs 52.5. With only the radiative loss of a perfect absorber with that gap, a film's efficiency would be 26.2%.", "The remaining notes are on the crystal's structure and ground state.", "The crystal's relaxation moved far from the starting structure.", "In r²SCAN+rVV10, a gap as narrow as this crystal's is often half the real one, or less."]}, "run_times": {"this_property": ["HSE06 single point with band energies, 2 runs (22 atoms, 18 k-points, bands at 12 k-points, spin-polarised): 55 to 79 s each on 32 vCPUs.", "PBEsol+U single point, 2 runs (22 atoms, 6 k-points, spin-polarised): 8 s each on 4 vCPUs (Intel Xeon).", "PBEsol+U search for the lowest filling of the orbitals (22 atoms, 6 k-points, spin-polarised, light settings): 14 s on 4 vCPUs (Intel Xeon).", "r²SCAN+rVV10 single point with independent-particle optics (22 atoms, 80 k-points, 40-point k-mesh for the optics, 202 bands, k·p interpolation between the k-points, spin-polarised): 2.2 min on 16 vCPUs (Intel Xeon).", "r²SCAN+rVV10 single point with independent-particle optics (22 atoms, 80 k-points, 1 k-point for the optics, 28 empty bands, spin-polarised): 1.7 min on 16 vCPUs (Intel Xeon).", "Together these used 2.3 vCPU-hours."]}}